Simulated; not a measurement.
{"formula": "AmScSb", "space_group": "P4/nmm", "property": "orbital make-up of the electronic states", "method": {"name": "r²SCAN+rVV10, with Löwdin's projections of the states", "program": "our DFT code", "known_error": "In our tests on 61 crystals, our DFT code and VASP agreed within 0.05 eV on a centre and 1 point on a share nine times in ten, but another choice of orbitals often changes a share by 10 to 60% of itself, and typically moves a centre by 0.1 eV, or by 0.3 for an early metal's d and 0.7 for a metal's p."}, "notes": ["Our DFT code projects the states on free atoms' orbitals, made orthogonal by Löwdin's method, and our own script averages over energy, so counts and shares are approximate.", "A shell's centre is the mean energy of the middle 80% of its filled states, over all its element's atoms, and its marks are the means around their 10% and 90% points. Its count includes its share of the bonds, so a formally empty shell has one too.", "Energies are from the Fermi level, and states are counted down to −12 eV, or −17 for Am 6d, Sc 3d, Sb 5s and Sb 5p. A shell may have gaps between its marks, so its centre is a mean and needn't be a level. Weight in a distant band can pull a mark far out, and the centre too.", "In reality the 5f states of Am are much changed by spin–orbit coupling and by correlation, which are left out, so their figures are only a rough guide.", "Densities of states are of both spins, and are converged to about 5%, except beside narrow peaks and in dips. Those at the Fermi level are averaged over about 0.1 eV, so beside a steep edge they take in its tail.", "The rest of the states lies in shells that aren't named, such as most elements' outer s, or in no orbital, as between the atoms. Most metals' empty p shells aren't projected on, so their neighbours' counts and shares take in part of that weight.", "The d shells of Am and Sc are wide enough to take in part of the neighbours' states, so their weight in the filled states and at the Fermi level can be too high.", "These states are calculated without spin–orbit coupling, which would split Sb 5p.", "The remaining notes are on the crystal's structure and ground state.", "Nearly all the compounds of Am from which the hull is built are copies of like elements' compounds, so a missing competing phase is likelier than usual.", "A partly filled 5f shell has several states in r²SCAN, and a calculation can end in one that is up to 0.1 eV per atom above the lowest, with another gap and another ranking of the magnetic orders. In our tests, r²SCAN's volumes for metals with moments on americium ran from 4 to 15% too large. In our tests against measurement, r²SCAN bound trivalent americium too weakly, by about 0.8 eV for each Am atom, and tetravalent by 0.4. So it can make americium divalent where it really isn't.", "The ground state's moments on americium are the spins alone, without the orbital moments that spin–orbit coupling brings. In trivalent americium, the usual kind, the orbital moment cancels the spin, so americium may really have no moment.", "DFT can miss strong correlation in the 5f bands of americium, so the real states at the Fermi level may be quite different.", "r²SCAN+rVV10 can give a metal moments that are too large, or that the real one lacks, and can choose the wrong order."], "caution": "The crystal's structure or ground state is in some doubt; see the notes after the results.", "values": {"filled_shells": {"Am 6d": {"electrons_per_atom": 2.0, "centre_eV": null, "lower_mark_eV": null, "upper_mark_eV": -0.6}, "Am 5f": {"electrons_per_atom": 6.8, "centre_eV": -0.73, "lower_mark_eV": -1.1, "upper_mark_eV": -0.5}, "Sc 3d": {"electrons_per_atom": 1.9, "centre_eV": -1.82, "lower_mark_eV": -4.7, "upper_mark_eV": -0.3}, "Sb 5s": {"electrons_per_atom": 1.4, "centre_eV": -9.88, "lower_mark_eV": -10.3, "upper_mark_eV": -8.9}, "Sb 5p": {"electrons_per_atom": 3.7, "centre_eV": -3.11, "lower_mark_eV": -4.4, "upper_mark_eV": -2.1}}, "states_at_the_fermi_level_per_eV_per_atom": 0.51, "mean_states_per_eV_per_atom_in_ranges_from_the_fermi_level": {"−1.5 to 0 eV": 1.91, "−0.3 to 0 eV": 0.48, "0 to 0.3 eV": 0.74, "0 to 1.5 eV": 0.89}, "shares_at_the_fermi_level_percent": {"Sc 3d": 45, "Am 6d": 22, "Am 5f": 22, "Sb 5p": 4, "Sb 5s": 1, "the rest": 6}, "states_at_the_fermi_level_per_eV_per_atom_of_its_element": {"Am 6d": 0.34, "Am 5f": 0.33, "Sc 3d": 0.68, "Sb 5s": 0.009, "Sb 5p": 0.065}}, "structure": {"origin_choice": 2, "cell": {"a": 4.487, "c": 8.161}, "sites": [["Am", "2c", 0.25, 0.25, 0.356], ["Sc", "2a", 0.75, 0.25, 0], ["Sb", "2c", 0.25, 0.25, 0.7555]], "relaxed_in": "r²SCAN+rVV10", "starting_structure": "a guess, made by putting other elements into another crystal's structure, with its cell estimated from like compounds, by learned potentials and a fit to DFT's volumes"}, "ground_state": {"method": "r²SCAN+rVV10", "program": "our DFT code", "energy_above_hull_meV_per_atom": 12, "magnetic_order": "ferromagnetic"}, "notes_on_the_results": {"notes": ["Part of Am 6d lies far down, among the s bands, which pull its lower mark down to −8.5 eV, and can pull its centre too, which comes out at −2.78 eV, so neither is given as a value.", "Within 1.5 eV of the Fermi level the density of states, per eV and atom and averaged over about 0.1 eV, is highest (4.57) at −0.70 eV. It stays above half of that from −0.97 to −0.48 eV. Within 1.5 eV of the Fermi level it is lowest (0.47) at −0.15 eV.", "The remaining notes are on the crystal's structure and ground state.", "The crystal lies 12 meV per atom above another structure of this formula, one built by analogy with a form of NdScSb, in space group I4/mmm.", "Spin–orbit coupling takes the ground state's density of states at the Fermi level from 0.51 to 0.79 per eV per atom. So large a change may come from a sharp peak, and is then unreliable."]}, "run_times": {"this_property": ["Our DFT code, r²SCAN+rVV10 single point with density of states (6 atoms, 320 k-points, 1,800-point k-mesh for the density of states, spin-polarised): 18 s on 16 vCPUs (AMD EPYC)."]}}